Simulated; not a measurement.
{"formula": "MgIn2Sn", "space_group": "P4mm", "property": "Mössbauer parameters", "of": {"nucleus": "119Sn"}, "method": {"name": "r²SCAN", "program": "dft", "known_error": "In our tests its isomer shifts missed 27 measured ones by 0.12 mm/s on average, and its splittings were typically a quarter off, and too large for tin(II)."}, "notes": ["The parameters are for atoms at rest. Velocities are for the γ ray of 23.87 keV. The splitting has the sign of eQVzz, for the excited level's tabulated quadrupole moment Q of −132 mb (Stone, IAEA, INDC(NDS)-0833, 2021).", "The isomer shift is against CaSnO₃ or SnO₂, from the density at the nucleus by a straight line that is fitted to the measured shifts of 27 sites. How well it ranks similar crystals hasn't been tested.", "Spin–orbit coupling is left out, which can move the gradients at and beside In and Sn. In our tests it moved some heavy elements' by next to nothing, and Bi's in Bi₂Se₃ by over half.", "The remaining notes are on the crystal's structure and ground state.", "r²SCAN puts grey tin, the reference for Sn, about 0.1 eV per atom too far below white tin, the metal (against the real difference in Mehl et al., arXiv:2010.07168). So a metal's formation energy can be about 0.1 eV too high for each Sn atom, as our fit to measured intermetallics also finds, with a wide scatter. That changes its energy above the hull only where elemental Sn is a competing phase."], "values": {"sites": {"Sn": {"isomer_shift_mm_per_s": 2.66, "quadrupole_splitting_mm_per_s": 0.31, "Vzz_1e21_V_per_m2": -3.7, "asymmetry": 0, "Vzz_axis": "along c"}}}, "structure": {"cell": {"a": 3.281, "c": 9.302}, "sites": [["Mg", "1a", 0, 0, 0], ["In", "1a", 0, 0, 0.5047], ["In", "1b", 0.5, 0.5, 0.7701], ["Sn", "1b", 0.5, 0.5, 0.2285]], "relaxed_in": "r²SCAN", "starting_structure": "a calculated one from the Alexandria database"}, "ground_state": {"method": "r²SCAN", "program": "dft", "energy_above_hull_meV_per_atom": 80, "magnetic_order": "none"}, "notes_on_the_results": {"notes": ["By Löwdin's projections, Sn's valence shell holds 1.68 s and 2.81 p electrons, of which the p orbital along the axis of Vzz holds 1.03 electrons, and the two across it 0.89 each on average. These counts move charge from anions to cations, so they compare only between sites with like neighbours, and to about 0.03 electron. In our tests an imbalance of under 0.2 electron followed the gradient poorly. In a few test crystals an s electron was worth about +3.6 mm/s of shift, and a p electron −0.4."]}, "run_times": {"this_property": ["r²SCAN single point with electric field gradients (4 atoms, 10,000 k-points): 22 s on 16 vCPUs (AMD EPYC).", "r²SCAN single point with electric field gradients (4 atoms, 3,888 k-points): 31 s on 4 vCPUs (AMD EPYC).", "r²SCAN single point (4 atoms, 1,960 k-points): 21 s on 4 vCPUs (AMD EPYC).", "Together these used 9.3 vCPU-minutes."]}}